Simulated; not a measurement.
{"formula": "NaPb2PuBr8", "space_group": "P-1", "property": "band gap", "method": {"name": "HSE06, without phonons or spin–orbit coupling", "program": "dft", "known_error": "We have no test on such magnets, and in our tests on four magnetic dioxides of actinides HSE06 missed the measured gap by 0.3 eV on average."}, "notes": ["The least direct gap is taken within one spin.", "Spin–orbit coupling, which is left out, splits a partly filled f shell, and may change this gap markedly.", "Coordinates of k are in the reciprocal axes of the conventional cell.", "The remaining notes are on the crystal's structure and ground state.", "A partly filled 5f shell has several states in r²SCAN, and a calculation can end in one that is up to 0.1 eV per atom above the lowest, with another gap and another ranking of the magnetic orders.", "r²SCAN puts the filled 5f levels of plutonium too high and the empty ones too low, so the real gap may be much wider than r²SCAN's, as it was by 1.5 to 2 eV in our tests of three dioxides.", "r²SCAN+rVV10 can choose the wrong magnetic order, or give one to a crystal that really has none."], "caution": "The crystal's structure or ground state is in some doubt; see the notes after the results.", "structure": {"cell": {"a": 6.66, "b": 7.053, "c": 8.81, "alpha": 90.18, "beta": 89.73, "gamma": 89.61}, "sites": [["Na", "1a", 0, 0, 0], ["Pb", "2i", 0.4988, 0.4996, 0.2404], ["Pu", "1b", 0, 0, 0.5], ["Br", "2i", 0.2445, 0.8584, 0.2548], ["Br", "2i", 0.2445, 0.8554, 0.7443], ["Br", "2i", 0.2329, 0.3411, 0.5014], ["Br", "2i", 0.2462, 0.3451, -0.0004]], "relaxed_in": "r²SCAN+rVV10", "starting_structure": "a calculated one from the Alexandria database"}, "values": {"band_gap_eV": 3.18, "gap_type": "indirect", "valence_top_at": "Γ", "conduction_bottom_at": "zone-boundary point k = (0.5, 0.5, 0.5)", "least_direct_gap_eV": 3.23, "least_direct_gap_at": "Γ", "band_gap_with_spin_orbit_eV": null}, "ground_state": {"method": "r²SCAN+rVV10", "program": "dft", "energy_above_hull_meV_per_atom": 46, "band_gap_eV": 1.06, "band_gap_with_spin_orbit_eV": 0.89, "magnetic_order": "ferromagnetic", "kind_of_order_is_decided_in_this_method": false}, "notes_on_the_results": {"notes": ["Both edges belong to the majority spin.", "HSE06 with spin–orbit coupling isn't set up here for magnets. The change that the coupling makes in r²SCAN+rVV10 would leave a gap of 3.02 eV, but what it does to this partly filled shell there needn't hold in HSE06.", "The remaining notes are on the crystal's structure and ground state.", "The crystal's structure is within 0.1 Å of space group P2/m.", "The ground state's moments on plutonium are the spins alone, without the orbital moments that spin–orbit coupling brings. The real moments on plutonium, and their order, may be quite different, or they may vanish.", "The magnetic order is undecided, since the lowest states are too close to rank with confidence."]}, "run_times": {"this_property": ["HSE06 single point with band energies, 2 runs (12 atoms, 24 k-points, bands at 5 k-points, spin-polarised): 8.1 to 16 min each on 16 vCPUs.", "PBEsol+U single point, 2 runs (12 atoms, 8 k-points, spin-polarised): 24 s to 2.3 min each on 4 vCPUs (Intel Xeon).", "PBEsol+U search for the lowest filling of the orbitals (12 atoms, 8 k-points, spin-polarised, light settings): 3.0 min on 4 vCPUs (Intel Xeon).", "Together these used 6.9 vCPU-hours."]}}